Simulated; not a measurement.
{"formula": "C22H30CuN4O14S2", "space_group": "P-1", "property": "relaxed structure and formation energy", "method": {"name": "r²SCAN+rVV10", "program": "dft", "known_error": "On molecular and organic crystals with hydrogen in our tests, none with a Hubbard U, it put 14 formation energies 0.1 eV per atom below their measured enthalpies, and made volumes 5% too small, on average. Its competing phases and elements may have used any of our builds. Put on one zero, their energies agreed within 0.13 meV per atom in nine of ten, but about one magnetic run in fifty ended in another state."}, "notes": ["The hull is built from a list of measured and predicted phases of these elements, in the same method. Most of those were relaxed by a learned potential and then loosely by DFT, which in a few left the potential's cell as it was.", "In our tests the cohesive energies of 22 transition metals missed by 0.4 eV per atom on average, and a compound carries its elements' errors in proportion.", "The formation energy leaves out zero-point energy, which matters with so much hydrogen.", "The cohesive energy is relative to free atoms, and not to free molecules.", "An organic compound can lie far above the hull and still keep, since its bonds change only over high barriers.", "The groups are judged by their atoms' distances, and leave out bonds to metals.", "A label such as N1 counts that element's sites, in the structure's order.", "The formation energy is relative to N₂ molecules, H₂ molecules, fcc Cu, graphite, O₂ molecules and orthorhombic S₈.", "Our list of phases has no other structure of this formula, so none was compared.", "r²SCAN binds monovalent Cu in oxides too weakly against divalent Cu and the metal, by about 0.1 eV for each Cu atom in our test against measurement. So it makes Cu₂O unstable against CuO and Cu, though the real one is stable.", "Without a U, the gap in r²SCAN+rVV10 of a compound with moments on an open d shell can be several times too narrow.", "r²SCAN+rVV10 can choose the wrong magnetic order, or give one to a crystal that really has none."], "caution": "Some of these results are doubtful; see the notes after them.", "values": {"formation_energy_eV_per_atom": -0.469, "energy_above_hull_meV_per_atom": 190, "cohesive_energy_eV_per_atom": 4.7, "band_gap_eV": 1.82, "gap_is_direct": false, "least_direct_gap_eV": 2.17, "density_g_per_cm3": 1.76, "volume_Å3_per_atom": 9.09, "magnetic_order": "ferromagnetic", "kind_of_order_is_decided_in_this_method": false, "net_moment_μB_per_formula_unit": 1.0, "covalent_groups_of_non_metals_per_formula_unit": {"C11H9N2O4S": 2, "H2O": 6}, "dimensions_of_bonding": 0, "is_polar": false, "nearest_neighbours_Å": {"H–O": 0.97, "H–C": 1.08, "N–C": 1.34, "C–O": 1.39, "O–S": 1.46, "N–Cu": 1.99}, "neighbours": {"N1 and N2": "2 C at 1.34 Å (119 to 120° apart) and 1 Cu at 1.99 to 2.01 Å", "H1, H6, H7, H9, H10, H13, H14 and H15": "1 C at 1.08 Å", "H2, H4 and H11": "1 O at 0.99 to 1.01 Å, facing 1 O at 1.57 to 1.71 Å (O–H···O 171 to 178°)", "H3, H5, H8 and H12": "1 O at 0.97 to 0.98 Å, facing 1 O at 1.79 to 1.91 Å (O–H···O 156 to 175°)", "Cu": "4 N (2 at 1.99 and 2 at 2.01 Å) and 2 O at 2.37 Å [CuN₄O₂ octahedron, uneven bonds, angles 86 to 94°]", "C1 and C3": "1 H at 1.08 Å, 1 N at 1.34 Å and 1 C at 1.38 Å (N–C–C 122°)", "C2, C5, C7, C9, C10 and C11": "1 H at 1.08 Å and 2 C at 1.38 to 1.39 Å (C–C–C 118 to 119°)", "C4 and C8": "1 N at 1.34 Å and 2 C at 1.39 to 1.53 Å", "C6": "1 O at 1.39 Å, 2 C at 1.52 and 1.53 Å and 1 S at 1.86 Å", "O1": "1 S at 1.46 Å and 1 Cu at 2.37 Å (S–O–Cu 120°)", "O2, O3 and O5": "2 H at 0.97 to 0.99 Å (104 to 108° apart)", "O4 and O6": "1 S at 1.46 to 1.47 Å", "O7": "1 H at 1.01 Å and 1 C at 1.39 Å", "S": "3 O (2 at 1.46 and 1 at 1.47 Å) and 1 C at 1.86 Å"}, "lowest_mixture_of_other_formulas": [{"formula": "C", "share_of_atoms": 0.267}, {"formula": "(NH4)4(CO3)(HCO3)2·H2O", "space_group": "Fmm2", "share_of_atoms": 0.253, "formation_energy_eV_per_atom": -0.915, "structure_is_from": "the Materials Project"}, {"formula": "(NH4)2CO3·H2O", "space_group": "Pnma", "share_of_atoms": 0.233, "formation_energy_eV_per_atom": -0.855, "structure_is_from": "OQMD"}, {"formula": "H2O", "space_group": "R-3", "share_of_atoms": 0.205, "formation_energy_eV_per_atom": -1.067, "structure_is_from": "the Materials Project"}, {"formula": "CuS2", "space_group": "Pnnm", "share_of_atoms": 0.041, "formation_energy_eV_per_atom": -0.214, "structure_is_from": "the Materials Project"}], "energy_above_that_mixture_meV_per_atom": 190}, "structure": {"cell": {"a": 7.467, "b": 9.966, "c": 10.589, "alpha": 108.26, "beta": 109.55, "gamma": 101.4}, "sites": [["N", "2i", 0.1672, 0.2164, 0.0751], ["N", "2i", 0.2618, 0.9653, 0.074], ["H", "2i", -0.0054, 0.2299, 0.8839], ["H", "2i", 0.002, 0.6822, 0.3146], ["H", "2i", 0.0377, 0.6479, 0.6206], ["H", "2i", 0.1395, 0.5379, 0.6739], ["H", "2i", 0.1536, 0.3284, 0.6178], ["H", "2i", 0.174, 0.5005, 0.9696], ["H", "2i", 0.1651, 0.7797, 0.8801], ["H", "2i", 0.2585, 0.8924, 0.3841], ["H", "2i", 0.2742, 0.1465, 0.7726], ["H", "2i", 0.306, 0.9127, 0.6242], ["H", "2i", 0.3245, 0.6762, 0.6018], ["H", "2i", 0.3334, 0.7668, 0.4128], ["H", "2i", 0.4456, 0.6409, 0.2289], ["H", "2i", 0.4575, 0.6984, 0.9684], ["H", "2i", 0.5385, 0.4981, 0.38], ["Cu", "1a", 0, 0, 0], ["C", "2i", 0.1177, 0.2931, 0.9924], ["C", "2i", 0.2171, 0.445, 0.0421], ["C", "2i", 0.2835, 0.8431, 0.9903], ["C", "2i", 0.3213, 0.2881, 0.2097], ["C", "2i", 0.3685, 0.5211, 0.1841], ["C", "2i", 0.3889, 0.1988, 0.2988], ["C", "2i", 0.4037, 0.1145, 0.8177], ["C", "2i", 0.4093, 0.0541, 0.209], ["C", "2i", 0.4211, 0.4417, 0.2691], ["C", "2i", 0.4217, 0.984, 0.7336], ["C", "2i", 0.4486, 0.7992, 0.0403], ["O", "2i", 0.0152, 0.0468, 0.2378], ["O", "2i", 0.1325, 0.3795, 0.7035], ["O", "2i", 0.1664, 0.6334, 0.6617], ["O", "2i", 0.1788, 0.2942, 0.4434], ["O", "2i", 0.233, 0.7846, 0.3393], ["O", "2i", 0.2857, 0.0853, 0.4694], ["O", "2i", 0.4358, 0.7129, 0.5738], ["S", "2i", 0.1982, 0.1503, 0.3684]], "relaxed_in": "r²SCAN+rVV10", "before_relaxation": {"source": "a measured one from the Crystallography Open Database", "space_group": "P-1", "cell": {"a": 7.589, "b": 10.14, "c": 10.732, "alpha": 108.68, "beta": 109.92, "gamma": 101.03}, "sites": [["N", "2i", 0.1648, 0.2137, 0.073], ["N", "2i", 0.2612, 0.9664, 0.0743], ["H", "2i", 0.006, 0.231, 0.896], ["H", "2i", 0.011, 0.682, 0.329], ["H", "2i", 0.047, 0.658, 0.627], ["H", "2i", 0.11, 0.537, 0.663], ["H", "2i", 0.145, 0.323, 0.613], ["H", "2i", 0.188, 0.483, 0.975], ["H", "2i", 0.191, 0.792, 0.907], ["H", "2i", 0.261, 0.8922, 0.381], ["H", "2i", 0.274, 0.134, 0.779], ["H", "2i", 0.323, 0.906, 0.644], ["H", "2i", 0.342, 0.691, 0.595], ["H", "2i", 0.359, 0.779, 0.4], ["H", "2i", 0.436, 0.614, 0.221], ["H", "2i", 0.463, 0.728, 0.988], ["H", "2i", 0.499, 0.486, 0.357], ["Cu", "1a", 0, 0, 0], ["C", "2i", 0.1166, 0.2893, 0.9905], ["C", "2i", 0.2151, 0.4373, 0.0387], ["C", "2i", 0.2865, 0.8457, 0.9935], ["C", "2i", 0.319, 0.2873, 0.2075], ["C", "2i", 0.3658, 0.5134, 0.178], ["C", "2i", 0.385, 0.1988, 0.2954], ["C", "2i", 0.4013, 0.1061, 0.8169], ["C", "2i", 0.4097, 0.0572, 0.2085], ["C", "2i", 0.4181, 0.4379, 0.2643], ["C", "2i", 0.4216, 0.9778, 0.7341], ["C", "2i", 0.4501, 0.8066, 0.0432], ["O", "2i", 0.0216, 0.051, 0.2351], ["O", "2i", 0.124, 0.373, 0.6964], ["O", "2i", 0.1634, 0.6313, 0.6628], ["O", "2i", 0.1816, 0.293, 0.4391], ["O", "2i", 0.239, 0.7885, 0.341], ["O", "2i", 0.2883, 0.0877, 0.4627], ["O", "2i", 0.439, 0.7109, 0.5764], ["S", "2i", 0.202, 0.153, 0.3646]]}}, "measured": ["Measured at 100 K: a = 7.589 Å, b = 10.140 Å, c = 10.732 Å, α = 108.68°, β = 109.92° and γ = 101.03° (Haghjoo and Pritchard, Acta Crystallographica C, 2013; COD 2018738). The relaxed volume is 4.2% smaller. In the measured cell, the relaxed fractional coordinates put every atom but H within 0.09 Å of its measured place, and every H within 0.31 Å. A measured place of H is often rough, above all where it was found with X-rays, which hardly see H and put it too near the atom that it is bonded to."], "notes_on_the_results": {"notes": ["DFT reaches this structure both by itself and after a learned potential has taken the relaxation's first steps. No distortion of lower symmetry was looked for, except any that an order of spins or orbitals brings, so the crystal may be unstable against one.", "Through its 4 N and 2 O, Cu shares corners with 2 S. Through its 3 O, S shares a corner with 1 Cu. That count leaves out C.", "The strongest bonds, judged by their lengths, form separate CuC₂₂O₈N₄H₁₈S₂ and H₂O groups, and the shortest contact between those is H–O at 1.57 Å. Between atoms other than H it is O–O at 2.57 Å.", "The magnetic order is undecided, since the lowest states are too close to rank with confidence. The spins lie 7.5 Å or more apart and hardly couple, so they would be paramagnetic at all but the lowest temperatures.", "The band gap runs from the top of the valence bands at the zone-boundary point k = (0, 0, 0.5) in the majority spin to the bottom of the conduction bands at the zone-boundary point k = (0, 0.5, 0) in the other. The least direct gap within one spin lies at Γ. Here k is in the reciprocal axes of the conventional cell."]}, "run_times": {"relaxation_and_ground_state": ["The learned potential PET-MAD, first guess at the structure, which DFT may not use (73 atoms): 58 s on 4 vCPUs (Intel Xeon).", "r²SCAN+rVV10 single point, 16 runs: from 10 s (73 atoms, 16 k-points, spin-polarised, light settings) to 35 s (146 atoms, 8 k-points, spin-polarised, light settings) on 16 vCPUs, summing to 5.4 min.", "r²SCAN+rVV10 relaxation, 5 runs (spin-polarised): from 42 s (73 atoms, 12 k-points, 10 steps) to 95 s (146 atoms, 36 k-points, 2 steps) on 16 vCPUs, summing to 5.4 min.", "r²SCAN+rVV10 single point with band energies, 2 runs (73 atoms, 72 k-points, spin-polarised): 59 s (bands at 78 k-points) and 3.5 min (bands at 83 k-points) on 16 vCPUs.", "Together these used 4.1 vCPU-hours."]}}